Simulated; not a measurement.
{"material": "rock-salt MgO with 5 Be for Mg in 16 formula units, with its cations in a quasi-random order, stress-free", "wanted": "its permittivity, soft modes and gap, as a capacitor's dielectric", "series": ["rock-salt MgO with n times 1 Be for Mg, with its cations in a quasi-random order, stress-free: the share changes"], "method": "Plane-wave PAW DFT in VASP 6.6.1 (a patched build, r10), at 0 K and without spin, in a neutral periodic cell, Mg₁₁Be₅O₁₆. It has a cutoff of 600 eV, mostly the GW potentials, a correction for Pulay stress, and 16 k-points, moved a quarter of a step off Γ. Its cations' order is the one in that cell whose pair correlations are nearest to a random alloy's. The learned potential PET-MAD searched for distortions from 198 shaken starts, and PBEsol relaxed its lowest 3 minima and went on from the lowest. As each Be can leave its site in many ways, the stress-free cell at first had three searches, of which a later one replaced the first only if PBEsol put it 3 meV per formula unit lower. As the cell repeats, its added Be atoms form endless sheets of sites under 4 Å apart. Each functional relaxed the atoms and the lattice itself, and went on downhill wherever a vibration at Γ was unstable, alone or with a strain, whose stiffness was taken from the learned potential. So only distortions with this cell's period were tried. PBEsol then relaxed the cell again from the lowest minimum of at least eight more searches, each four times as long as the first and from another seed. None ended in another form of this phase that was clearly lower. Lower forms may remain. Force constants are by central differences: along all 93 directions in PBEsol, and along the soft and polar ones (15 in r²SCAN+rVV10 and 16 in the LDA) in the others, with PBEsol's between the rest. Optical permittivities and Born charges are by perturbation theory, which VASP doesn't have for meta-GGAs. So each permittivity that is labelled r²SCAN+rVV10 has that functional's structure and forces, but PBEsol's optical part and Born charges on that structure. For fields of 1 MV/cm, the atoms are relaxed at fixed strain under the field's forces on their zero-field Born charges, with the symmetry that the field leaves. Gaps are on a finer mesh through Γ. A hybrid's is for the r²SCAN+rVV10 structure, as PBEsol's gap there plus the hybrid's change from it on a coarse mesh. The dielectric-dependent hybrid is PBE0 with its share of exact exchange set to 1 over PBEsol's mean optical permittivity there.", "definitions": "Permittivities are relative and at fixed strain, for one domain with classical ions at 0 K, and have no part from moving walls, hopping defects or carriers. a, b and c are the conventional axes of the ideal rock-salt structure, as this cell deforms them. Where it shears them, values along a, b and c are along the three perpendicular directions that lie nearest to them. A mean is a third of the trace. A numerical range is for every force constant being 0.1 eV/Å² stiffer or softer, and a permittivity is given as over a value where a direction that carries a dipole is too flat to resolve. The permittivity between two fields is the change in electric displacement over the change in field, each applied to the relaxed cell. An axis's soft mode is the lowest transverse vibration that gives at least a tenth of the ions' permittivity along it, or else the one that gives most. Where several give about a tenth, a slight change in the forces can change which that is. A negative frequency is an imaginary one. A polar distortion is one that allows a polarisation which the ions on their ideal sites wouldn't, and may be only a dopant's off-centring. Shifts are from the nearest ideal sites, less the anions' mean shift. Their polarisation has no part from the electrons, and includes that of the atoms that move around a dopant or vacancy, which isn't ferroelectricity. Space groups hold within 0.012 Å, and coordinations are Hoppe's effective ones. A cell's framework is the bonds of the cations on Mg's sites, up to 1.3 times each one's mean length. The cell counts as its phase while it keeps most of the ideal framework's bonds, gains few others, and keeps roughly its shape, so it may be tilted, distorted, or rebuilt around a dopant.", "known_errors": ["Against measurements, where the first method is judged by marks that were set beforehand. In these checks alone, a cell with any polar distortion counts as having a 1/ε of 0, since none of the measured crystals is ferroelectric.", "1/ε of rock-salt oxides at room temperature, in r²SCAN+rVV10, PBEsol and the LDA: 4 values are off by a mean 20%, 32% and 29%, or with signs −18%, −32% and −27% (mark 20%). That passes.", "1/ε between undoped oxides or their axes, in r²SCAN+rVV10, PBEsol and the LDA: 20 changes are off by 23%, 24% and 26% of their mean size (mark 50%); the sign is right in 20, 20 and 20 of 20 (mark 80%). That passes. Scored again afterwards, with each polar cell's own permittivity: 20 changes are off by 24%, 26% and 26% of their mean size; the sign is right in 20, 19 and 20 of 20.", "1/ε with doping or alloying, in rutile, perovskites and MgO, where Al in rutile has only a sign, in r²SCAN+rVV10, PBEsol and the LDA: 7 changes are off by 132%, 122% and 136% of their mean size (mark 50%); the sign is right in 8, 5 and 7 of 10 (mark 80%). That misses. Scored again afterwards, with each polar cell's own permittivity: 7 changes are off by 62%, 72% and 63% of their mean size; the sign is right in 8, 6 and 7 of 10.", "The permittivity in a field has no check against measurements for such oxides.", "Undoped oxides' soft modes at room temperature, in r²SCAN+rVV10, PBEsol and the LDA: 11 values are off by a mean 17%, 27% and 15%, or with signs −14%, −27% and −9% (mark 15%). That misses.", "Undoped oxides' lattice constants at room temperature, in r²SCAN+rVV10, PBEsol and the LDA: 12 values are off by a mean 0.2%, 0.3% and 1.2%, or with signs −0.2%, −0.3% and −1.2% (mark 0.5%). That passes.", "Undoped oxides' optical permittivity, which for the first method is PBEsol's on its structure, in r²SCAN+rVV10, PBEsol and the LDA: 7 values are off by a mean 15%, 16% and 15%, or with signs 15%, 16% and 15% (mark 10%). That misses.", "Undoped oxides' gaps, mostly optical ones, in HSE06, the dielectric-dependent hybrid, r²SCAN+rVV10, PBEsol and the LDA: 18 values are off by a mean 8%, 6%, 29%, 42% and 40%, or with signs −2.6%, 3.0%, −29%, −42% and −40% (mark 10%); 11 changes are off by 38%, 20%, 38%, 48% and 43% of their mean size (mark 50%); the sign is right in 10, 11, 10, 9 and 10 of 11 (mark 80%). That passes.", "Measured films of about Mg₁₃Be₃O₁₆ have a permittivity of 18 (Lee and others), nearly twice MgO's, which this method misses: r²SCAN+rVV10 gives about 9.6, against MgO's 9.5.", "A finer k-mesh moved a soft mode's force constant by up to 0.1 eV/Å² in rutile, anatase and SrTiO₃, which is about 3% of a permittivity of 100, and 30% of one of 1,000. Equivalent axes can differ by as much. Four cases were repeated whole on finer meshes, which moved their gaps by under 1%.", "In the first 63 repeats in Quantum ESPRESSO, with other potentials, PBEsol's 1/ε differed by a median 3%. Soft crystals differed more: KTaO₃'s permittivity was about 330 here and 2,500 there, and BaO's 109 and 75.", "A doped cell is one arrangement, and not an average over them. So the arrangement, and the cell's shape, can decide the sign of a change, and of a trend with the share.", "The learned potential slightly favours polar forms. Of the first 135 cells that were searched again from another seed, two ended lower, by 1 and 4 meV per formula unit. "], "static_permittivity_along_a_b_c": {"r²SCAN+rVV10": [13.8, 9.58, 10.6], "PBEsol": [12.7, 10.2, 11.4], "LDA": [12.8, 9.43, 10.5]}, "mean_static_permittivity": {"r²SCAN+rVV10": 11.4, "PBEsol": 11.4, "LDA": 10.9}, "principal_static_permittivities": {"r²SCAN+rVV10": [9.51, 10.5, 14.0], "PBEsol": [10.2, 10.9, 13.2], "LDA": [9.3, 10.2, 13.2]}, "optical_permittivity_along_a_b_c": {"PBEsol on the r²SCAN+rVV10 structure": [3.15, 3.15, 3.16], "PBEsol": [3.17, 3.16, 3.18], "LDA": [3.13, 3.12, 3.13]}, "along a (the most polarisable axis in PBEsol)": {"static_permittivity's_numerical_range": {"r²SCAN+rVV10": [13.4, 14.4], "PBEsol": [12.3, 13.1], "LDA": [12.4, 13.1]}, "permittivity_between_fields_of_±1_MV_per_cm": {"r²SCAN+rVV10": 14.0, "PBEsol": 12.7, "LDA": 12.8}, "polarisation_gained_in_each_field_uC_per_cm2": {"r²SCAN+rVV10": [1.22, 1.08], "PBEsol": [1.07, 1.0], "LDA": [1.07, 1.01]}, "energy_stored_in_each_field_J_per_cm3": {"r²SCAN+rVV10": [0.63, 0.52], "PBEsol": [0.54, 0.5], "LDA": [0.54, 0.5]}}, "soft_mode_along_a_b_c_per_cm": {"r²SCAN+rVV10": [126, 428, 337], "PBEsol": [126, 187, 220], "LDA": [136, 211, 299]}, "its_share_of_the_ions'_permittivity": {"r²SCAN+rVV10": [0.47, 0.19, 0.11], "PBEsol": [0.37, 0.13, 0.11], "LDA": [0.39, 0.1, 0.11]}, "the_cell's_lowest_and_highest_optical_vibration_per_cm": {"PBEsol": [126, 1032]}, "gap_eV": {"r²SCAN+rVV10": 5.6, "PBEsol": 4.59, "LDA": 4.94, "HSE06": 6.59, "dielectric-dependent hybrid": 8.02}, "dielectric-dependent_hybrid's_share_of_exact_exchange": 0.317, "space_group": {"r²SCAN+rVV10": "P1, with a polar distortion", "PBEsol": "P1, with a polar distortion", "LDA": "P1, with a polar distortion"}, "a_b_c_A": {"r²SCAN+rVV10": [4.007, 4.174, 4.283], "PBEsol": [4.019, 4.2, 4.311], "LDA": [3.987, 4.14, 4.239]}, "angles_deg": {"r²SCAN+rVV10": [91.2, 91.1, 88.2], "PBEsol": [91.2, 91.0, 88.2], "LDA": [91.2, 91.0, 88.3]}, "volume_per_formula_unit_A3": {"r²SCAN+rVV10": 17.89, "PBEsol": 18.18, "LDA": 17.48}, "mean_polar_shift_of_Mg_along_a_b_c_A": {"r²SCAN+rVV10": [-0.025, -0.006, 0.15], "PBEsol": [-0.029, -0.006, 0.156], "LDA": [-0.025, -0.01, 0.141]}, "polarisation_of_the_ions'_shifts_by_formal_charges_uC_per_cm2": {"r²SCAN+rVV10": 58.6, "PBEsol": 58.4, "LDA": 57.5}, "what_explains_them_in_r²SCAN+rVV10": {"by_element": {"Be": {"mean_bond_A": 1.605, "shortest_bond_A": 1.508, "coordination": 3.1, "largest_shift_A": 1.12, "mean_PBEsol_born_charge_along_a_b_c_e": [1.85, 1.81, 1.75]}, "Mg": {"mean_bond_A": 2.07, "shortest_bond_A": 1.935, "coordination": 5.6, "largest_shift_A": 0.25, "mean_PBEsol_born_charge_along_a_b_c_e": [1.97, 1.98, 2.01]}, "O": {"largest_shift_A": 0.38, "mean_PBEsol_born_charge_along_a_b_c_e": [-1.93, -1.93, -1.93]}}, "framework's_bonds": {"ideal": 96, "lost": 14, "new": 0}, "valence_edge": {"over_the_mean_potential_at_the_oxygen_cores_eV": 121.43, "elements'_shares": {"O": 0.96}}, "conduction_edge": {"over_the_mean_potential_at_the_oxygen_cores_eV": 127.03, "elements'_shares": {"O": 0.52, "Mg": 0.33, "Be": 0.16}}}, "changes": {"from": "rock-salt MgO, stress-free", "1000 over the mean static permittivity": {"r²SCAN+rVV10": -17.6, "PBEsol": -11.6, "LDA": -14.6, "methods_agree_on_the_sign": "yes"}, "the permittivity between fields of ±1 MV/cm along the most polarisable axis": {"r²SCAN+rVV10": 4.53, "PBEsol": 2.6, "LDA": 3.4, "methods_agree_on_the_sign": "yes"}, "the gap, in eV": {"r²SCAN+rVV10": -0.15, "PBEsol": -0.06, "LDA": -0.1, "HSE06": -0.07, "dielectric-dependent hybrid": -0.09, "methods_agree_on_the_sign": "yes"}}, "r²SCAN+rVV10_structure": {"cell_A": [[4.031, 4.192, 4.198], [4.111, 4.283, -4.368], [-3.902, 4.155, -4.289]], "fractional_positions": {"Be": "0.2285 0.9108 0.7426; 0.3377 0.2226 0.0354; 0.9857 0.6193 0.7670; 0.4742 0.1666 0.7417; 0.7217 0.4016 0.7389", "Mg": "0.0162 0.2692 0.2354; 0.0155 0.0088 0.9971; 0.0071 0.4827 0.5123; 0.2537 0.5208 0.2439; 0.2534 0.7406 0.5105; 0.5091 0.9940 0.5040; 0.7741 0.0070 0.2557; 0.7561 0.2408 0.4977; 0.5101 0.7671 0.2489; 0.5119 0.5018 0.0005; 0.7546 0.7586 0.9995", "O": "0.0150 0.0145 0.5002; 0.9376 0.2871 0.7284; 0.9958 0.5434 0.0010; 0.5032 0.0424 0.9978; 0.2637 0.0397 0.2206; 0.4945 0.5256 0.5012; 0.0076 0.7640 0.2543; 0.2219 0.4901 0.7832; 0.2572 0.2671 0.5056; 0.5059 0.2530 0.2432; 0.6998 0.0428 0.7437; 0.4548 0.7868 0.7422; 0.2589 0.7801 0.9930; 0.7482 0.5143 0.2463; 0.7580 0.2785 0.9939; 0.7683 0.7582 0.5141"}}, "run_times": ["a search with the learned potential PET-MAD, 5 runs (8 to 32 atoms): 26 to 216 s each on 16 vCPUs (AMD EPYC, Intel Xeon).", "a search with the learned potential PET-MAD, 17 runs (32 atoms): 121 to 248 s each on 32 vCPUs (AMD EPYC, Intel Xeon).", "PBEsol relaxation in VASP, 13 runs (32 atoms): 20 to 225 s each on 32 vCPUs (AMD EPYC, Intel Xeon).", "PBEsol forces on displaced atoms in VASP, 14 runs (32 atoms): 368 to 1,808 s each on 32 vCPUs (AMD EPYC, Intel Xeon).", "forces on displaced atoms in VASP, with no result as it passed its time limit, 2 runs: 9,004 s each on 32 vCPUs (Intel Xeon).", "r²SCAN+rVV10 relaxation in VASP, 3 runs (32 atoms): 207 to 563 s each on 32 vCPUs (AMD EPYC, Intel Xeon).", "PBEsol permittivity and Born charges by perturbation theory in VASP, 2 runs (32 atoms): 219 to 231 s each on 32 vCPUs (AMD EPYC, Intel Xeon).", "r²SCAN+rVV10 forces on displaced atoms in VASP, 11 runs (32 atoms): 272 to 716 s each on 32 vCPUs (AMD EPYC, Intel Xeon).", "LDA relaxation in VASP, 3 runs (32 atoms): 38 to 141 s each on 32 vCPUs (AMD EPYC).", "LDA forces on displaced atoms in VASP, 7 runs (32 atoms): 58 to 357 s each on 32 vCPUs (AMD EPYC, Intel Xeon).", "r²SCAN+rVV10 relaxation under constant forces in VASP, 2 runs (32 atoms): 580 to 611 s each on 32 vCPUs (AMD EPYC, Intel Xeon).", "PBEsol relaxation under constant forces in VASP, 2 runs (32 atoms): 105 to 130 s each on 32 vCPUs (AMD EPYC).", "LDA permittivity and Born charges by perturbation theory in VASP (32 atoms): 175 s on 32 vCPUs (Intel Xeon).", "LDA relaxation under constant forces in VASP, 2 runs (32 atoms): 114 to 148 s each on 32 vCPUs (AMD EPYC).", "r²SCAN+rVV10 levels on a fine mesh in VASP (32 atoms): 111 s on 32 vCPUs (Intel Xeon).", "PBEsol levels on a fine mesh in VASP, 3 runs (32 atoms): 73 to 138 s each on 32 vCPUs (AMD EPYC, Intel Xeon).", "LDA levels on a fine mesh in VASP (32 atoms): 69 s on 32 vCPUs (Intel Xeon).", "HSE06 single point in VASP, 4 runs (8 to 32 atoms): 30 to 343 s each on 32 vCPUs (AMD EPYC, Intel Xeon).", "dielectric-dependent hybrid single point in VASP (32 atoms): 486 s on 32 vCPUs (AMD EPYC).", "PBEsol relaxation in VASP, 4 runs (8 to 16 atoms): 9 to 29 s each on 16 vCPUs (AMD EPYC, Intel Xeon).", "PBEsol forces on displaced atoms in VASP (16 atoms): 86 s on 16 vCPUs (AMD EPYC).", "r²SCAN+rVV10 relaxation in VASP, 2 runs (8 to 16 atoms): 57 to 439 s each on 16 vCPUs (AMD EPYC, Intel Xeon).", "PBEsol permittivity and Born charges by perturbation theory in VASP (16 atoms): 111 s on 16 vCPUs (Intel Xeon).", "r²SCAN+rVV10 forces on displaced atoms in VASP (16 atoms): 383 s on 16 vCPUs (AMD EPYC).", "LDA relaxation in VASP, 2 runs (8 to 16 atoms): 5 to 36 s each on 16 vCPUs (Intel Xeon).", "LDA forces on displaced atoms in VASP (16 atoms): 42 s on 16 vCPUs (AMD EPYC).", "PBEsol levels on a fine mesh in VASP, 2 runs (8 to 16 atoms): 25 to 38 s each on 16 vCPUs (AMD EPYC, Intel Xeon)."]}